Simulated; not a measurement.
{"formula": "YZnAsO", "space_group": "P4/nmm", "property": "point defect", "of": {"defect": "Al on Zn's site"}, "method": {"name": "r²SCAN supercell at one k-point, searched from several starting structures in PBEsol, corrected for its size, and set against HSE06's band edges", "program": "VASP 6.6.1, with our DFT code for the band edges and the permittivity, and pydefect 0.10.1 for the correction", "known_error": "Twenty donors' levels were 0.15 eV from measured ones on average, but the seven deeper than 0.1 eV were 0.4 off and the worst 1.4; formation energies were 0.5 eV off for Schottky and Frenkel pairs, nearly all in halides, and a like calculation of neutral oxygen vacancies was 0.8 eV off."}, "notes": ["Charges from +1 to −1 were calculated, in a supercell of 64 atoms whose images lie 11.1 Å apart. There, at one mean-value k-point, away from Γ, VASP relaxed eleven defect structures with PBEsol, and then, with r²SCAN, the best at each charge that the defect held. A relaxation stops, often at its first step in the second functional, once it is predicted to gain under 4 meV more in the first or 8 meV in the second, and that gain is counted. One that runs out of steps may have up to 50 meV left. The size correction (after Kumagai and Oba) uses a static permittivity of 18 to 29 by axis.", "Aligned by the mean electrostatic potential, HSE06's valence-band top lies 0.22 eV below r²SCAN's, and its conduction-band bottom 0.03 eV below r²SCAN's, whose gap is 1.60 eV with the supercell's settings. Unless it is said below, a deep level stays put while those edges move, so its depth changes by that edge's shift.", "O₂ is taken as no richer than at 1000 K and 1 bar, and all else is at 0 K.", "The remaining notes are on the crystal's structure and ground state.", "The gap in r²SCAN is typically 20 to 30% too narrow, by our tests."], "caution": "Some of these results are doubtful; see the notes after them.", "values": {"host_band_gap_eV": 1.79, "stable_charges": [1, -1], "further_charges_may_be_stable": true, "transition_levels": [{"charges": "+1/-1", "above_valence_band_eV": 1.69, "below_conduction_band_eV": 0.1}], "formation_energy_with_fermi_level_at_valence_band_top_eV": {"+1": 0.91, "-1": 4.29}, "formation_energy_with_fermi_level_in_mid_gap_eV": 1.81, "growth_for_these_energies": {"favours_the_defect": "most", "chemical_potentials_from_elements_at_0_K_eV": {"Al": -1.64, "Zn": 0.0}, "in_equilibrium_with": ["elemental Zn", "solid YZn₃As₃ (structure by analogy)", "solid YAs from the Materials Project", "solid Y₃Al₅O₁₂ from the Materials Project"]}}, "structure": {"origin_choice": 2, "cell": {"a": 3.938, "c": 8.88}, "sites": [["Y", "2c", 0.25, 0.25, 0.3783], ["Zn", "2a", 0.75, 0.25, 0], ["As", "2c", 0.25, 0.25, 0.8197], ["O", "2b", 0.75, 0.25, 0.5]], "relaxed_in": "r²SCAN", "starting_structure": "a calculated one from the Materials Project"}, "ground_state": {"method": "r²SCAN", "program": "our DFT code", "energy_above_hull_meV_per_atom": 0, "magnetic_order": "none"}, "notes_on_the_results": {"notes": ["The level (+1/−1) takes more than one electron at once, but there the charge 0 lies 0.10 eV higher by a hydrogen-like estimate, so near that a negative U isn't shown.", "At a charge of +1, it has 4 As at 2.46 Å and 4 Zn at 2.85 Å, where Zn had 4 As at 2.54 Å and 4 Zn at 2.78 Å. At a charge of −1, it has 2 Zn at 2.41 to 2.75 Å and 3 As at 2.54 Å, where Zn had 4 As at 2.54 Å and 4 Zn at 2.78 Å (of which 2 Zn are now 3.03 to 3.10 Å away and 1 As is now 2.99 Å away), and lies 0.4 Å off the site.", "The level (+1/−1) lies so near the conduction-band bottom that the charge −1 may not be stable. Only the nearest neighbours are listed, so longer bonds may be left out."]}, "run_times": {"this_property": ["Our DFT code, r²SCAN single point (8 atoms, 64 k-points): 6 s on 4 vCPUs (AMD EPYC).", "Our DFT code, HSE06 single point with band energies (8 atoms, 64 k-points, bands at 1 k-point): 26 s on 16 vCPUs (AMD EPYC).", "Our DFT code, r²SCAN single point with band energies (8 atoms, 128 k-points, bands at 4 k-points): 5 s on 4 vCPUs (AMD EPYC).", "Our DFT code, r²SCAN DFPT Γ-point phonons, permittivity and Born charges with their ground state (8 atoms, 100 k-points, 500-point k-mesh for the density and further k-points of its own for the field's response): 59 s on 16 vCPUs (AMD EPYC).", "pydefect, finite-size charge corrections, 10 runs: 2 to 4 s each on 4 vCPUs, summing to 29 s.", "Its runs, timed or not, include those on the perfect crystal, and any on an element, but not those behind its hull of competing phases."]}}